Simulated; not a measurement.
{"property": "XPS core-level shifts at a defect", "host": "wurtzite GaN", "formula": "GaN", "space_group": "P6_3mc", "defect": "Sn on a site of Ga next to an interstitial H", "symbol": "Sn_Ga–H_i(0)", "charge": 0, "series": ["Core-level shifts of Sn in wurtzite GaN", "Core-level shifts of the host's atoms around a guest on a site of Ga next to an interstitial H in wurtzite GaN"], "method": "Every value is calculated by DFT, and not measured, in the plane-wave PAW program VASP 6.6.1. The cell has 156 sites, on a lattice from r²SCAN in our DFT code, with one mean-value k-point, a cutoff of 410 eV, a finer grid for the density than usual and the PAW files Ga_d_GW, H, N and Sn_d. The start is the lowest state of this charge in an earlier search of many sites, shapes and spins, in r²SCAN and HSE06. Its relaxation is in the meta-GGA r²SCAN, as a closed shell. That state's bonds, charges and core levels are used to choose at most three atoms, within 5.5 Å of the defect. On that structure, r²SCAN, the screened hybrid HSE06 and the GGA PBEsol give each one's binding energy as the difference of two total energies (ΔSCF), without and with a whole core hole. Its electron leaves the cell, the valence electrons relax, and the atoms and the other core electrons are held. The hole has no spin, and there is no spin–orbit coupling. Such an energy holds a constant of the PAW file, so only its shift is given, from a reference in the same supercell. Our own code aligns each cell with the perfect one by its far atoms' core levels, and takes out the potential of a charged defect's images, as Kumagai and Oba's point charges (Phys. Rev. B 89, 195205) in the crystal's calculated static permittivity. Bader charges are from critic2, with the smooth valence density summed in the whole density's basins, so they can differ from all-electron ones. The warm-ups start from neutral atoms' density, which in a charged cell draws a harmless warning from VASP's mixer (BRMIX).", "definitions": "A positive shift is to a higher binding energy. It's that between two peaks of one sample, with one Fermi level, in the limit of few defects. A defect that moves the Fermi level also moves all the peaks together, which isn't counted. A charged defect's own potential is counted, with no screening by free carriers or by a nearby defect of the other sign. The initial-state part is from the Kohn–Sham core level in the ground state, and the screening part is the rest, which is negative where the electrons screen the hole better than at the reference. The final state is the one that an SCF with a closed shell reached, and there are no satellites, widths or intensities. Few atoms lie beside a dilute defect, so a shift doesn't show that its peak could be seen. A small v is a vacancy.", "lab_check": "This method missed its lab check, whose mark was a mean miss of 25%. On 36 shifts of a host's atom with one or two known bonds changed, r²SCAN's mean miss was 0.63 eV, or 56% of the measured shifts' mean size (59% in HSE06 and 52% in PBEsol). Of the 34 that were measured at 0.3 eV or more, it gave 33 the right sign and 1 almost no shift, but it gave the smaller shift of Si–H in silicon the wrong sign. All are lines of O, C, Si, Ge or As, so no metal's line was checked, and none was measured at a lone defect in a bulk crystal. They are of the same bond at a surface, at an interface or in a film, where its strain, screening and charge differ. Our shift was too large in 13 of the 14 where our defect was charged (mostly O–H), and too small in 15 of the 22 where it was neutral. On 6 shifts between two forms of a guest, mostly in heavily doped or implanted samples, r²SCAN's mean miss was 2.55 eV (89%), with every sign right. Most of that miss is from two shifts in SiO₂ between forms of opposite charge, which it made about 2.5 times too large.", "known_error": "In our tests in r²SCAN, a cell about twice as large moved 35 shifts at 16 charged defects by a mean 0.02 eV (1.5% of their mean size) and at most 0.08, and 12 shifts at 6 neutral ones by a mean 0.04 eV (6%) and at most 0.15, at a deep defect in silicon. A cutoff of 600 eV with harder PAW files for the light elements moved 20 shifts by a mean 0.01 eV (0.7%). Like atoms' core levels in the perfect cells differ by up to 0.04 eV, and mostly by under 0.01, so a shift of under 0.1 eV means little. Searching 61 defects again, with three times the random moves, found a lower state at 7 of their 183 stable charges (4%).", "notes": ["H has no core level."], "lines": [{"line": "Sn 3d", "atom": "Sn1", "which": "the defect's own Sn", "neighbours_in_r²SCAN": "1 H at 1.82 Å and 4 N at 2.08 to 2.11 Å", "Bader_charge_in_r²SCAN_e": 2.01, "against": "the line of Sn_Ga(+1) in the same crystal", "shift_eV": {"r²SCAN": -0.96, "HSE06": -0.97, "PBEsol": -0.95}, "agreement_between_methods": "The three methods agree on the sign. They span 0.02 eV, or 2% of their mean size.", "parts_in_r²SCAN_eV": {"initial_state": -0.91, "screening": -0.05}, "alignment_and_images_included_in_r²SCAN_eV": -0.32, "reference_sites_in_r²SCAN": [{"neighbours": "4 N at 2.04 to 2.05 Å", "Bader_charge_e": 2.0}]}, {"line": "N 1s", "atom": "N8", "which": "the N whose bonds the defect changes most, or one of several such, which is on or near a site of its own, 2.1 Å from the nearest part of the defect", "neighbours_in_r²SCAN": "3 Ga at 1.96 to 1.97 Å and 1 Sn at 2.11 Å", "Bader_charge_in_r²SCAN_e": -1.6, "against": "the line of N in the perfect crystal", "shift_eV": {"r²SCAN": 0.2, "HSE06": 0.22, "PBEsol": 0.18}, "agreement_between_methods": "The three methods agree on the sign. They span 0.04 eV, or 20% of their mean size.", "parts_in_r²SCAN_eV": {"initial_state": 0.33, "screening": -0.13}, "alignment_and_images_included_in_r²SCAN_eV": 0.1, "reference_sites_in_r²SCAN": [{"neighbours": "4 Ga at 1.95 Å", "Bader_charge_e": -1.61}]}, {"line": "N 1s", "atom": "N11", "which": "of the N at and around the defect, the one with the largest negative initial-state shift, which is on or near a site of its own, 2.3 Å from the nearest part of the defect", "neighbours_in_r²SCAN": "4 Ga at 1.92 to 1.97 Å", "Bader_charge_in_r²SCAN_e": -1.61, "against": "the line of N in the perfect crystal", "shift_eV": {"r²SCAN": -0.28, "HSE06": -0.28, "PBEsol": -0.25}, "agreement_between_methods": "The three methods agree on the sign. They span 0.03 eV, or 11% of their mean size.", "parts_in_r²SCAN_eV": {"initial_state": -0.24, "screening": -0.04}, "alignment_and_images_included_in_r²SCAN_eV": 0.1, "reference_sites_in_r²SCAN": [{"neighbours": "4 Ga at 1.95 Å", "Bader_charge_e": -1.61}]}], "structure_in_r²SCAN": {"shape": "One Sn lies on a 4-fold site of Ga, with 1 H at 1.82 Å and 4 N at 2.08 to 2.11 Å. One H lies between the sites, with 1 Sn at 1.82 Å, 2 Ga at 1.92 Å and 2 N at 2.29 to 2.30 Å. Those two atoms are 1.82 Å apart.", "largest_force_eV_per_Å": 0.02, "triplet_above_the_closed_shell_at_this_structure_and_k_point_eV": 2.77, "nearest_and_most_shifted_atoms": {"columns": "atom, x, y and z (Å from the defect's middle), Bader charge (e), and initial-state shift (eV; Ga 2p, N 1s and Sn 3d) from its own site in the perfect crystal, or for one of the defect's own atoms from its reference", "rows": ["Sn1 -0.736 -0.425 -0.325 +2.01 -0.91", "H2 0.737 0.425 0.325 -0.55 –", "Ga3 0.761 2.224 -0.335 +1.64 -0.12", "Ga4 2.309 -0.459 -0.337 +1.64 -0.11", "N5 -0.922 1.493 -1.102 -1.61 -0.09", "N6 0.831 -1.546 -1.103 -1.61 -0.09", "N7 -0.915 -0.526 1.754 -1.60 +0.10", "N8 -2.464 -1.419 -1.006 -1.60 +0.33", "N9 2.363 -0.518 1.637 -1.60 -0.08", "N10 0.735 2.308 1.639 -1.60 -0.09", "N11 2.385 1.374 -1.048 -1.61 -0.24", "Ga12 2.323 1.341 2.237 +1.61 +0.00", "Ga13 0.758 -1.420 2.274 +1.61 +0.11", "Ga14 -0.850 1.371 2.275 +1.61 +0.11", "Ga15 -0.866 1.383 -3.025 +1.62 -0.01", "Ga16 0.763 -1.443 -3.027 +1.62 +0.00", "N17 -0.847 -0.489 -3.590 -1.62 +0.12", "Ga18 -2.448 -1.410 -2.975 +1.61 +0.12", "Ga19 -2.450 -3.266 -0.354 +1.61 +0.12", "Ga20 -4.059 -0.488 -0.354 +1.61 +0.12"]}, "references": {"Sn_Ga(+1)": "One Sn lies on a 4-fold site of Ga, with 4 N at 2.04 to 2.05 Å."}, "primitive_cell_Å": ["3.1839 0.0000 0.0000", "-1.5920 2.7574 0.0000", "0.0000 0.0000 5.1846"], "supercell_matrix": [[3, -1, 1], [-2, -3, 2], [1, -2, -2]], "nearest_image_Å": 12.6}, "run_times": ["r²SCAN relaxation in VASP, with core levels and a triplet's single point, 2 runs (156 to 157 atoms): 864 to 1,545 s each on 16 vCPUs (AMD EPYC).", "r²SCAN relaxation of the perfect cell in VASP, with core levels (156 atoms): 701 s on 16 vCPUs (AMD EPYC).", "r²SCAN single point in VASP, and its Bader charges in critic2, 3 runs (156 to 157 atoms): 605 to 828 s each on 16 vCPUs (AMD EPYC).", "r²SCAN single points without a core hole and with each, in VASP, from a semilocal warm-up, 3 runs (156 to 157 atoms): 970 to 1,787 s each on 16 vCPUs (AMD EPYC).", "HSE06 single point without a core hole, in VASP, from a semilocal warm-up, 3 runs (156 to 157 atoms): 2,674 to 3,015 s each on 16 vCPUs (AMD EPYC).", "HSE06 single point with a core hole, in VASP, from a semilocal warm-up, 5 runs (156 to 157 atoms): 1,786 to 2,839 s each on 16 vCPUs (AMD EPYC, Intel Xeon).", "PBEsol single points without a core hole and with each, in VASP, from a semilocal warm-up, 3 runs (156 to 157 atoms): 486 to 1,003 s each on 16 vCPUs (AMD EPYC).", "PBEsol single point without a core hole, in VASP, from a semilocal warm-up (156 atoms): 181 s on 16 vCPUs (Intel Xeon)."]}